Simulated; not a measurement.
{"formula": "Zr2RhPt", "space_group": "Amm2", "property": "plasma frequency and Fermi velocity", "method": {"name": "r²SCAN", "program": "The DFT code and BoltzTraP2 26.3.1", "known_error": "In our tests on 28 metals, its plasma frequencies missed the measured ones by 13% in the median and were mostly too high, most of all in the magnets Fe and FeSn, at 1.7 and 2.6 times the measured."}, "notes": ["BoltzTraP2 interpolated the bands from 1120 irreducible k-points. The sums over the Fermi surface are at 300 K, without spin–orbit coupling. The plasma frequency is Drude's, unscreened. All electrons are taken to have one mean free path λ, which isn't calculated. Correlations that make electrons heavier are left out."], "values": {"plasma_frequency_eV": 4.28, "rms_fermi_velocity_1e5_m_per_s": 4.22, "resistivity_times_mean_free_path_1e-16_ohm_m2": 12.2, "lowest_plasma_frequency_eV": 3.76, "highest_plasma_frequency_eV": 4.55, "resistivity_times_mean_free_path_along_best_axis_1e-16_ohm_m2": 10.9, "resistivity_times_mean_free_path_along_worst_axis_1e-16_ohm_m2": 14.8}, "structure": {"cell": {"a": 4.292, "b": 3.392, "c": 10.248}, "sites": [["Zr", "2a", 0, 0, 0], ["Zr", "2b", 0.5, 0, 0.2843], ["Rh", "2a", 0, 0, 0.7399], ["Pt", "2b", 0.5, 0, 0.5547]], "relaxed_in": "r²SCAN", "starting_structure": "a calculated one from the Open Quantum Materials Database"}, "ground_state": {"method": "r²SCAN", "program": "dft", "energy_above_hull_meV_per_atom": 11, "magnetic_order": "none"}, "notes_on_the_results": {"notes": ["The plasma frequency is 4.55 eV along b, 4.48 along a and 3.76 along c, with a root mean square of 4.28. On their own k-mesh, these sums have 0.73 states per eV and atom at the Fermi level.", "The resistivity times λ is 10.9 × 10⁻¹⁶ Ω m² along b, 11.5 along a and 14.8 along c, with a harmonic mean of 12.2."]}, "run_times": {"this_property": ["r²SCAN single point with band energies, 4 runs (4 atoms, 576 k-points): from 18 s (bands at 478 k-points) to 25 s (bands at 320 k-points) on 4 vCPUs (AMD EPYC), summing to 86 s.", "r²SCAN single point with band energies (4 atoms, 576 k-points, bands at 1,120 k-points): 11 s on 16 vCPUs (AMD EPYC).", "BoltzTraP2, band interpolation and Boltzmann transport, 3 runs (4 atoms, 3 bands): from 5 s (192 irreducible k-points) to 8 s (1,120 irreducible k-points) on 4 vCPUs (AMD EPYC), summing to 20 s.", "Together these used 10 vCPU-minutes."]}}